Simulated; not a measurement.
{"formula": "AgSeS2O8", "space_group": "C2/m", "property": "orbital make-up of the electronic states", "method": {"name": "r²SCAN+rVV10, with Löwdin's projections of the states", "program": "our DFT code", "known_error": "In our tests on 61 crystals, our DFT code and VASP agreed within 0.05 eV on a centre and 1 point on a share nine times in ten, but another choice of orbitals often changes a share by 10 to 60% of itself, and typically moves a centre by 0.1 eV, or by 0.3 for an early metal's d and 0.7 for a metal's p."}, "notes": ["Our DFT code projects the states on free atoms' orbitals, made orthogonal by Löwdin's method, and our own script averages over energy, so counts and shares are approximate.", "A shell's centre is the mean energy of the middle 80% of its filled states, over all its element's atoms, and its marks are the means around their 10% and 90% points. Its count includes its share of the bonds, so a formally empty shell has one too.", "Energies are from the valence-band top, and states are counted down to −12 eV. A shell may have gaps between its marks, so its centre is a mean and needn't be a level. Weight in a distant band can pull a mark far out, and the centre too.", "The shares of the highest filled and the lowest empty state are means over any states that are degenerate with them. Those within 0.3 eV can differ, since a flatter band nearby can outweigh that state.", "The rest of the states lies in shells that aren't named, such as most elements' outer s, or in no orbital, as between the atoms. Most metals' empty p shells aren't projected on, so their neighbours' counts and shares take in part of that weight.", "These states are calculated without spin–orbit coupling, which would split Se 4p.", "The remaining notes are on the crystal's structure and ground state.", "Where the moments lie on non-metals, the gap in r²SCAN+rVV10 can be far narrower than a hybrid functional's.", "r²SCAN+rVV10 can choose the wrong magnetic order, or give one to a crystal that really has none."], "caution": "Some of these results are doubtful; see the notes after them.", "values": {"filled_shells": {"Ag 4d": {"electrons_per_atom": 9.9, "centre_eV": -0.98, "lower_mark_eV": -2.5, "upper_mark_eV": -0.3}, "Se 4p": {"electrons_per_atom": 2.5, "centre_eV": -4.89, "lower_mark_eV": -10.0, "upper_mark_eV": -0.7}, "S 3p": {"electrons_per_atom": 1.2, "centre_eV": -7.03, "lower_mark_eV": -8.7, "upper_mark_eV": -4.0}, "O 2p": {"electrons_per_atom": 4.8, "centre_eV": -4.05, "lower_mark_eV": -7.9, "upper_mark_eV": -1.5}}, "shares_within_0.3_eV_of_the_valence_band_top_percent": {"Ag 4d": 68, "O 2p": 27, "Se 4p": 2, "S 3p": 1, "the rest": 3}, "shares_within_0.3_eV_of_the_conduction_band_bottom_percent": {"Se 4p": 73, "O 2p": 20, "Ag 4d": 2, "S 3p": 1, "the rest": 4}, "shares_of_the_highest_filled_state_percent": {"Ag 4d": 59, "O 2p": 38, "the rest": 3}, "shares_of_the_lowest_empty_state_percent": {"Se 4p": 76, "O 2p": 18, "S 3p": 1, "the rest": 4}}, "structure": {"cell": {"a": 8.766, "b": 5.104, "c": 7.324, "beta": 100.25}, "sites": [["Ag", "2a", 0, 0, 0], ["Se", "2c", 0, 0, 0.5], ["S", "4i", 0.3748, 0, 0.263], ["O", "4i", 0.2907, 0, 0.0751], ["O", "4i", 0.2886, 0, 0.4125], ["O", "8j", 0.0148, 0.2608, 0.7162]], "relaxed_in": "r²SCAN+rVV10", "starting_structure": "a calculated one from the Alexandria database"}, "ground_state": {"method": "r²SCAN+rVV10", "program": "our DFT code", "energy_above_hull_meV_per_atom": 111, "magnetic_order": "antiferromagnetic"}, "notes_on_the_results": {"notes": ["What a shell has below the lowest energy that is counted, as in the 2s bands of N, O and F, is left out, so its count can be short. That limit may run through a band here, so the marks and centres of Se 4p may depend on it.", "The remaining notes are on the crystal's structure and ground state.", "The crystal's relaxation moved far from the starting structure.", "The crystal's strongest bonds, judged by their lengths, formed layers before its relaxation, and now form a three-dimensional network."]}, "run_times": {"this_property": ["Our DFT code, r²SCAN+rVV10 single point with density of states (24 atoms, 96 k-points, 616-point k-mesh for the density of states, spin-polarised): 2.6 min on 16 vCPUs (AMD EPYC)."]}}